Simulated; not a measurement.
{"formula": "BiOCl", "space_group": "P4/nmm", "property": "the optical frequencies, with the atoms that move in each", "method": {"name": "lattice dynamics at Γ, starting from the crystal as relaxed in vdW-DF-cx", "program": "VASP 6.6.1", "run_in": "vdW-DF-cx", "as_run": ["VASP calculated the vibrations at Γ from displacements in vdW-DF-cx, for the relaxed crystal."], "in_general": "The harmonic frequencies at the zone centre of the primitive cell are calculated in the ground state's own method and magnetic order, for a metal or an insulator. They leave out the longitudinal shift, anharmonicity and the rest of the zone, so they can't show that a crystal is stable. Against 15 or more crystals' measurements, r²SCAN's and HSE06's highest frequency was typically 2 or 3% off, more if soft. Our DFT code gives the force constants, or VASP the forces on displaced atoms, from which our own scripts take them. The scripts impose the crystal's symmetry and the acoustic sum rule, and find the modes."}, "notes": ["VASP calculated the vibrations at Γ from displacements in vdW-DF-cx, for the relaxed crystal."], "values": {"lowest_optical_vibration_at_Γ_in_cm⁻¹": 71, "highest_vibration_at_Γ_without_the_longitudinal_shift_in_cm⁻¹": 469}, "structure": {"origin_choice": 2, "cell": {"a": 3.894, "c": 7.317}, "sites": [["Bi", "2c", 0.25, 0.25, 0.1728], ["O", "2a", 0.75, 0.25, 0], ["Cl", "2c", 0.25, 0.25, 0.6472]], "relaxed_in": "vdW-DF-cx", "starting_structure": "a measured one from the Crystallography Open Database"}, "notes_on_the_results": {"notes": ["Optical vibrations at Γ in cm⁻¹, each with the element that has the largest share of its kinetic energy: 71 (×2, 100% Bi), 95 (×2, 80% Cl), 131 (84% Cl), 145 (78% Bi), 152 (×2, 100% Cl), 196 (78% Cl), 293 (×2, 91% O), 394 (100% O), 444 (×2, 100% O), 469 (93% O). In a polar crystal these are the transverse frequencies.", "Each element's frequency in cm⁻¹, if one of its atoms moved in every primitive cell, all in step, with the other atoms held, as a root mean square over sites and directions: Bi 95, O 390 and Cl 145. That leaves out the forces between an atom and its own copies, the nearest 3.9 Å away, so an atom that moved alone could be far faster. The root mean square of all the frequencies at Γ, with the three acoustic ones as zero, is 246 cm⁻¹."]}, "run_times": {"this_calculation": ["VASP, vdW-DF-cx forces in one displaced cell for Γ phonons, 8 runs (6 atoms, 128 k-points): 37 to 70 s each on 16 vCPUs, summing to 7.1 min."]}}